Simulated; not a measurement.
{"formula": "Sc7In3", "space_group": "Immm", "property": "plasma frequency and Fermi velocity", "method": {"name": "r²SCAN", "program": "The DFT code and BoltzTraP2 26.3.1", "known_error": "In our tests on 28 metals, its plasma frequencies missed the measured ones by 13% in the median and were mostly too high, most of all in the magnets Fe and FeSn, at 1.7 and 2.6 times the measured."}, "notes": ["BoltzTraP2 interpolated the bands from 1178 irreducible k-points. The sums over the Fermi surface are at 300 K, without spin–orbit coupling. The plasma frequency is Drude's, unscreened. All electrons are taken to have one mean free path λ, which isn't calculated. Correlations that make electrons heavier are left out.", "These are the figures of the magnetic order that is given, and can change much with that order.", "The remaining notes are on the crystal's structure and ground state.", "r²SCAN can give a metal moments that are too large, or that the real one lacks, and can choose the wrong order."], "caution": "The crystal's structure or ground state is in some doubt; see the notes after the results.", "values": {"plasma_frequency_eV": 1.77, "rms_fermi_velocity_1e5_m_per_s": 2.3, "resistivity_times_mean_free_path_1e-16_ohm_m2": 39.8, "lowest_plasma_frequency_eV": 1.61, "highest_plasma_frequency_eV": 2.06, "resistivity_times_mean_free_path_along_best_axis_1e-16_ohm_m2": 30.9, "resistivity_times_mean_free_path_along_worst_axis_1e-16_ohm_m2": 47.0, "spin_polarisation_of_current_percent": 22}, "structure": {"cell": {"a": 4.844, "b": 6.325, "c": 15.13}, "sites": [["Sc", "2a", 0, 0, 0], ["Sc", "4j", 0.5, 0, 0.2996], ["Sc", "8l", 0, 0.2458, 0.3944], ["In", "2d", 0.5, 0, 0.5], ["In", "4i", 0, 0, 0.1968]], "relaxed_in": "r²SCAN", "starting_structure": "a calculated one from the Alexandria database"}, "ground_state": {"method": "r²SCAN", "program": "dft", "energy_above_hull_meV_per_atom": 15, "magnetic_order": "ferromagnetic", "kind_of_order_is_decided_in_this_method": false}, "notes_on_the_results": {"notes": ["The plasma frequency is 2.06 eV along a, 1.61 along b and 1.61 along c, with a root mean square of 1.77.", "The resistivity times λ is 30.9 × 10⁻¹⁶ Ω m² along a, 46.1 along b and 47.0 along c, with a harmonic mean of 39.8.", "The mean plasma frequency is 1.39 eV for the majority spin and 1.11 eV for the minority spin, which add in squares. In these sums the two spins have 0.44 and 0.08 states per eV and atom, with root-mean-square velocities of 1.96 and 3.61 × 10⁵ m/s. With one relaxation time, the current's spin polarisation is 22%, in favour of the majority spin.", "The remaining notes are on the crystal's structure and ground state.", "The magnetic order is undecided, since the lowest states are too close to rank with confidence."]}, "run_times": {"this_property": ["r²SCAN single point with band energies, 8 runs (10 atoms, 384 k-points, spin-polarised): from 15 s (bands at 65 k-points) to 42 s (bands at 408 k-points) on 16 vCPUs (AMD EPYC), summing to 4.7 min.", "BoltzTraP2, band interpolation and Boltzmann transport, 4 runs (10 atoms): from 4 s (14 bands, 65 irreducible k-points) to 9 s (15 bands, 1,178 irreducible k-points) on 4 vCPUs (Intel Xeon), summing to 27 s.", "Together these used 76 vCPU-minutes."]}}